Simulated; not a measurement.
{"formula": "Ba3Al", "space_group": "Cmcm", "property": "altermagnetism and spin splitting", "method": {"name": "r²SCAN", "program": "dft", "known_error": "Its classing of a given order agreed with a second analysis for all 137 antiferromagnets in our tests, so it is as sure as the calculated order and structure."}, "caution": "The crystal's structure or ground state is in some doubt; see the notes after the results.", "structure": {"cell": {"a": 4.601, "b": 15.868, "c": 11.216}, "sites": [["Ba", "4c", 0, 0.0704, 0.25], ["Ba", "8f", 0, 0.3535, 0.0686], ["Al", "4c", 0, 0.741, 0.25]], "relaxed_in": "r²SCAN", "starting_structure": "a calculated one from the Alexandria database"}, "values": {"is_altermagnet": false, "largest_spin_moment_within_a_sphere_μB": 0.09}, "ground_state": {"method": "r²SCAN", "program": "dft", "energy_above_hull_meV_per_atom": 61, "magnetic_order": "antiferromagnetic"}, "notes_on_the_results": {"notes": ["In the calculated order, spins are opposed in half of the Al–Ba1 pairs at 3.55 Å and in half of the Al–Ba2 pairs at 3.55 Å. An element's sites are numbered as they come in the structure. The real crystal's pattern can be another.", "It isn't an altermagnet, since a translation takes one spin's atoms to the other's, which makes the two spins' bands the same at every k-point. None of the orders that were searched is one.", "The remaining notes are on the crystal's structure and ground state.", "DFT often gives a metal weak moments that the real one lacks, so this one's may not be real.", "In its magnetic order, a distortion shifts atoms by up to 0.03 Å, which is averaged out in the structure that is given."]}}